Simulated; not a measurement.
{"formula": "Fe2Ni5Ir2", "space_group": "C2/m", "property": "orbital make-up of the electronic states", "method": {"name": "r²SCAN, with Löwdin's projections of the states", "program": "our DFT code", "known_error": "In our tests on 61 crystals, our DFT code and VASP agreed within 0.05 eV on a centre and 1 point on a share nine times in ten, but another choice of orbitals often changes a share by 10 to 60% of itself, and typically moves a centre by 0.1 eV, or by 0.3 for an early metal's d and 0.7 for a metal's p."}, "notes": ["Our DFT code projects the states on free atoms' orbitals, made orthogonal by Löwdin's method, and our own script averages over energy, so counts and shares are approximate.", "A shell's centre is the mean energy of the middle 80% of its filled states, over all its element's atoms, and its marks are the means around their 10% and 90% points. Its count includes its share of the bonds, so a formally empty shell has one too.", "Energies are from the Fermi level, and states are counted down to −12 eV. A shell may have gaps between its marks, so its centre is a mean and needn't be a level. Weight in a distant band can pull a mark far out, and the centre too.", "Densities of states are of both spins, and are converged to about 5%, except beside narrow peaks and in dips. Those at the Fermi level are averaged over about 0.1 eV, so beside a steep edge they take in its tail.", "The rest of the states lies in shells that aren't named, such as most elements' outer s, or in no orbital, as between the atoms. Most metals' empty p shells aren't projected on, so their neighbours' counts and shares take in part of that weight.", "These states are calculated without spin–orbit coupling, which would split Ir 5d.", "The remaining notes are on the crystal's structure and ground state.", "r²SCAN puts the magnetic metals Cr, Fe and Co too low in energy beside many of their compounds, so one that has been made can seem unstable, most of all where that element is among its competing phases.", "r²SCAN can give a metal moments that are too large, or that the real one lacks, and can choose the wrong order."], "structure": {"cell": {"a": 13.275, "b": 2.617, "c": 6.342, "beta": 103.59}, "sites": [["Fe", "4i", 0.3439, 0, 0.0073], ["Ni", "2a", 0, 0, 0], ["Ni", "4i", 0.0713, 0, 0.6661], ["Ni", "4i", 0.4135, 0, 0.672], ["Ir", "4i", 0.2582, 0, 0.3231]], "relaxed_in": "r²SCAN", "starting_structure": "a calculated one from the Alexandria database"}, "values": {"filled_shells": {"Fe 3d": {"electrons_per_atom": 6.6, "centre_eV": -3.47, "lower_mark_eV": -5.6, "upper_mark_eV": -1.1}, "Ni 3d": {"electrons_per_atom": 8.8, "centre_eV": -2.32, "lower_mark_eV": -4.3, "upper_mark_eV": -0.8}, "Ir 5d": {"electrons_per_atom": 8.0, "centre_eV": -3.65, "lower_mark_eV": -6.2, "upper_mark_eV": -0.8}}, "states_at_the_fermi_level_per_eV_per_atom": 0.88, "mean_states_per_eV_per_atom_in_ranges_from_the_fermi_level": {"−1.5 to 0 eV": 1.35, "−0.3 to 0 eV": 0.94, "0 to 0.3 eV": 0.94, "0 to 1.5 eV": 0.85}, "shares_at_the_fermi_level_percent": {"Ni 3d": 59, "Ir 5d": 18, "Fe 3d": 14, "the rest": 9}, "states_at_the_fermi_level_per_eV_per_atom_of_its_element": {"Fe 3d": 0.56, "Ni 3d": 0.94, "Ir 5d": 0.71}}, "ground_state": {"method": "r²SCAN", "program": "our DFT code", "energy_above_hull_meV_per_atom": 94, "magnetic_order": "ferromagnetic"}, "notes_on_the_results": {"notes": ["Within 1.5 eV of the Fermi level the density of states, per eV and atom and averaged over about 0.1 eV, is highest (2.28) at the lower end of that range. Within 1.5 eV of the Fermi level it is lowest (0.76) at +0.80 eV."]}, "run_times": {"this_property": ["Our DFT code, r²SCAN single point with density of states (9 atoms, 1,176 k-points, 6,875-point k-mesh for the density of states, spin-polarised): 3.1 min on 16 vCPUs (AMD EPYC)."]}}